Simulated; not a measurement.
{"formula": "W6Ni6C", "space_group": "Fd-3m", "property": "a calculation that gave no result", "of": {"calculation": "the Boltzmann equation for a metal", "settings": {"spin-orbit": true, "functional": "PBEsol"}}, "method": {"name": "An attempt at harmonic phonons and their coupling to the electrons by linear response in PBEsol, with spin–orbit coupling, and then at the Boltzmann equation", "program": "dft"}, "structure": {"origin_choice": 2, "cell": {"a": 10.839}, "sites": [["W", "48f", 0.4246, 0.125, 0.125], ["Ni", "16c", 0, 0, 0], ["Ni", "32e", 0.2085, 0.2085, 0.2085], ["C", "8b", 0.375, 0.375, 0.375]], "relaxed_in": "r²SCAN", "starting_structure": "a calculated one from the Materials Project"}, "ground_state": {"method": "r²SCAN", "program": "dft", "energy_above_hull_meV_per_atom": 3, "magnetic_order": "none"}, "notes_on_the_results": {"notes": ["It was stopped before it finished."]}, "run_times": {"this_calculation": ["PBEsol single point, 2 runs (26 atoms): 8 s (3×3×3 k-mesh) and 23 s (7×7×7 k-mesh) on 4 vCPUs (Intel Xeon).", "PBEsol relaxation (26 atoms, 5×5×5 k-mesh, 6 steps): 13 s on 16 vCPUs (Intel Xeon).", "PBEsol+SOC DFPT electron–phonon coupling with its ground state, Boltzmann resistivity and Eliashberg equations, unfinished (26 atoms, 4×4×4 k-mesh, 2×2×2 q-mesh): 20 h on 60 vCPUs (Intel Xeon).", "Together these used 1200 vCPU-hours."]}}